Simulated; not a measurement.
{"material": "Rh₂Sn on AlGaN₂(0001)", "family": "contacts to nitride semiconductors", "design": {"semiconductor": "AlGaN2", "face": "(0001)", "contact": "Rh2Sn"}, "name": "Rh₂Sn on AlGaN₂(0001)", "semiconductor": "AlGaN2", "semiconductor_face": "(0001)", "contact": "Rh2Sn", "contact_structure": "relaxed from COD 1522864", "contact_space_group": "Pnma", "spin": "none, so any magnetic order is left out", "terminating_element": null, "segregated_element": null, "method": "Periodic cells of alternating semiconductor and contact, each with two interfaces and its own orientation of the contact, which takes the strain. The learned potential PET-MAD chose each cell's endings and arrangement. Our DFT code then relaxed all but the semiconductor's middle in r²SCAN (PAW, 480 eV). A barrier joins r²SCAN's Fermi level to the bulk's HSE06 band edges through the electrostatic potential in that middle, with spin–orbit coupling in the valence edge. It is the named face's, and the interface energy is the mean of that face's and the opposite one's. The interface energy is against the bulk semiconductor and the strained contact, whose strain energy is the learned potential's, at the chemical potentials given, which are in the middle of any range that is left free, and against the pure element for any added atoms. That with no reservoir has each cell at the potentials that favour it least, of those that the two crystals allow with the difference between the two mixed elements held as given. A relaxation has settled once its forces are under 0.12 eV/Å and the next step promises under 0.03 eV, or once they are under 0.35 eV/Å and two steps have gained under 0.03 eV.", "check_against_measurements": {"summary": "This method failed its comparison with measurements on such contacts. Against published electron barriers of 13 contacts on GaN and AlN, it was 1.16 eV off (root mean square), though studies of n-type and p-type layers differ by more than that among themselves. Within one study, the difference between two contacts was 1.00 eV off, which is worse than the 0.42 eV of predicting none. AlGaN₂, BN, most compounds and interface energies are unchecked. That comparison came before the search was made to favour stoichiometric faces, and a rerun of most of its cases was still worse than predicting none. The calculated gaps of GaN and AlN are 3.15 and 5.61 eV, against a measured 3.43 (Liu et al., MRS Proceedings) and 6.02 (Physical Review B 82, 075208, 2010). So these values are this method's, and aren't known to be a real contact's.", "properties": {}}, "notes": ["across this face the ordered alloy is a stack of pure planes, and each face is tried with only three of its four endings, so which parent compound's layer the contact meets, and a surplus of up to a plane, needn't be a preference", "on this polar face the barrier is rough, as the potential's slope in the semiconductor's middle is followed in a straight line to the face", "every interface is clean and at 0 K; the search lets the outer 3 to 4 Å of each crystal mix, which for a reactive metal can take up most or all of the contact, as that may be only 11 Å thick", "the search is short and can miss the lowest arrangement, and the barriers have no image lowering or band bending", "the k-mesh is shifted to leave out the zone's centre, so states at a band's very edge aren't sampled; a negative barrier means that the Fermi level lies in the band, and its size is rough", "VASP supplied the band edges' small steps from the k-mesh to the true extrema, and the spin–orbit shift", "the two mixed elements' chemical potentials differ as the energies of formation of AlN and GaN do, or as nearly as the contact allows", "in choosing the cells, any more or less N than a stoichiometric face has was priced at whichever end of the semiconductor's range of chemical potentials favours it least", "AlGaN₂ is an ordered crystal, which stands for the alloy with equal parts", "the search could add or remove outer atoms, so the element that meets the contact needn't be the one that usually ends this face"], "electron_barrier_eV": 1.8, "hole_barrier_eV": 2.38, "hse06_band_gap_eV": 4.18, "interface_energy_J_per_m2": 1.78, "interface_energy_with_no_reservoir_J_per_m2": 2.05, "values_are": "means over the cells", "cells_without_a_result": 0, "barrier_standard_error_eV": 0.39, "barrier_standard_error_is": "from these cells' scatter", "chemical_potentials_against_the_elements_eV": {"Al": -2.6, "Ga": -0.65, "N": -0.65, "Rh": -0.31, "Sn": -0.62}, "cells": [{"contact_face": "(011)", "contact_strains_percent": [3.8, -1.8], "area_angstrom2": 51.4, "formula": "Al24Ga30N54Rh27Sn16", "electron_barrier_eV": 2.19, "hole_barrier_eV": 2.0, "interface_energy_J_per_m2": 1.69, "rough_electron_barrier_at_the_opposite_face_eV": 2.27, "k_mesh": [6, 4, 1], "largest_force_eV_per_angstrom": 0.098, "relaxation_settled": true, "thickest_mixed_layer_angstrom": 0.0, "contact_atoms": 43, "contact_atoms_over_3.6_angstrom_from_the_semiconductors": 30, "structure_from_the_learned_potential": {"lattice_angstrom": [[0.0, 5.448, 0.0], [-9.436, 0.0, 0.0], [0.034, -2.678, 37.311]], "species": ["Rh", "Rh", "Rh", "Rh", "Rh", "Sn", "Sn", "Rh", "Rh", "Sn", "Sn", "N", "N", "N", "N", "N", "N", "Ga", "Ga", "Ga", "Ga", "Ga", "Ga", "N", "N", "N", "N", "N", "N", "Al", "Al", "Al", "Al", "Al", "Al", "N", "N", "N", "N", "N", "N", "Ga", "Ga", "Ga", "Ga", "Ga", "Ga", "N", "N", "N", "N", "N", "N", "Al", "Al", "Al", "Al", "Al", "Al", "N", "N", "N", "N", "N", "N", "Ga", "Ga", "Ga", "Ga", "Ga", "Ga", "N", "N", "N", "N", "N", "N", "Al", "Al", "Al", "Al", "Al", "Al", "N", "N", "N", "N", "N", "N", "Ga", "Ga", "Ga", "Ga", "Ga", "Ga", "N", "N", "N", "N", "N", "N", "Al", "Al", "Al", "Al", "Al", "Al", "N", "N", "N", "N", "N", "N", "Ga", "Ga", "Ga", "Ga", "Ga", "Ga", "Rh", "Rh", "Sn", "Sn", "Sn", "Sn", "Rh", "Rh", "Rh", "Rh", "Rh", "Rh", "Rh", "Rh", "Sn", "Sn", "Sn", "Sn", "Rh", "Rh", "Rh", "Rh", "Rh", "Rh", "Rh", "Rh", "Sn", "Sn", "Sn", "Sn", "Rh", "Rh"], "cartesian_positions_angstrom": [[-5.711, 1.482, -14.828], [-0.923, 4.457, -14.693], [-5.407, 4.184, -14.708], [-0.347, 1.799, -14.397], [-7.732, 5.272, -13.782], [-2.197, 2.796, -12.787], [-7.624, 2.699, -12.982], [-2.988, 5.376, -12.735], [-4.816, 2.737, -12.606], [-0.407, 0.109, -12.41], [-5.564, 0.13, -12.428], [-7.868, 2.715, -10.641], [-3.138, 5.435, -10.54], [-1.595, 2.726, -10.585], [-4.724, 2.721, -10.497], [-0.022, 0.006, -10.384], [-6.243, 0.006, -10.422], [-3.154, 1.79, -9.886], [-7.834, 4.514, -9.908], [-0.006, 1.882, -9.876], [-1.628, 4.503, -9.817], [-6.306, 1.851, -9.856], [-4.665, 4.508, -9.803], [-7.859, 4.533, -7.931], [-3.144, 1.807, -7.904], [-9.437, 1.833, -7.916], [-1.58, 4.53, -7.878], [-6.3, 1.825, -7.894], [-4.706, 4.534, -7.864], [0.006, 5.45, -7.347], [-6.293, 5.448, -7.332], [-1.579, 2.717, -7.311], [-4.716, 2.715, -7.311], [-7.865, 2.732, -7.315], [-3.143, 0.002, -7.296], [-6.295, 5.448, -5.437], [-7.867, 2.727, -5.428], [-3.144, 5.45, -5.414], [-4.719, 2.72, -5.423], [0.002, 0.003, -5.448], [-1.574, 2.721, -5.425], [-7.866, 4.544, -4.762], [-9.436, 1.814, -4.76], [-4.722, 4.54, -4.761], [-6.294, 1.815, -4.761], [-1.567, 4.541, -4.762], [-3.146, 1.818, -4.752], [-7.864, 4.54, -2.798], [-9.436, 1.816, -2.798], [-4.718, 4.54, -2.798], [-6.291, 1.816, -2.798], [-1.573, 4.54, -2.798], [-3.145, 1.816, -2.798], [-6.291, 5.448, -2.226], [-7.864, 2.724, -2.226], [-3.145, 5.448, -2.226], [-4.718, 2.724, -2.226], [0.0, 0.0, -2.226], [-1.573, 2.724, -2.226], [-6.291, 5.448, -0.334], [-7.864, 2.724, -0.334], [-3.145, 5.448, -0.334], [-4.718, 2.724, -0.334], [0.0, 0.0, -0.334], [-1.573, 2.724, -0.334], [-7.864, 4.54, 0.334], [-9.436, 1.816, 0.334], [-4.718, 4.54, 0.334], [-6.291, 1.816, 0.334], [-1.573, 4.54, 0.334], [-3.145, 1.816, 0.334], [-7.864, 4.54, 2.3], [-9.436, 1.816, 2.3], [-4.718, 4.54, 2.3], [-6.291, 1.816, 2.3], [-1.573, 4.54, 2.3], [-3.145, 1.816, 2.3], [-6.291, 5.448, 2.872], [-7.864, 2.724, 2.872], [-3.145, 5.448, 2.872], [-4.718, 2.724, 2.872], [0.0, 0.0, 2.872], [-1.573, 2.724, 2.872], [-6.292, 5.451, 4.775], [-7.864, 2.728, 4.769], [-3.148, 5.443, 4.765], [-4.721, 2.729, 4.77], [-0.0, -0.004, 4.766], [-1.573, 2.727, 4.78], [-7.866, 4.542, 5.43], [-9.429, 1.809, 5.416], [-4.718, 4.543, 5.434], [-6.292, 1.823, 5.429], [-1.574, 4.552, 5.433], [-3.153, 1.808, 5.412], [-7.865, 4.543, 7.401], [-6.291, 1.836, 7.401], [-4.717, 4.545, 7.409], [-3.153, 1.795, 7.375], [0.01, 1.798, 7.384], [-1.574, 4.554, 7.416], [-7.876, 2.731, 7.957], [-1.576, 2.709, 7.868], [-4.7, 2.725, 7.95], [-6.296, 0.018, 7.954], [-9.422, 5.443, 7.998], [-3.157, 0.0, 8.002], [-6.303, 0.068, 9.842], [-4.653, 2.715, 9.853], [-7.923, 2.734, 9.871], [-9.408, 5.426, 9.946], [-3.175, 5.429, 9.962], [-1.584, 2.686, 9.73], [-1.58, 4.436, 10.489], [-6.292, 1.925, 10.484], [-9.501, 1.833, 10.532], [-4.803, 4.509, 10.566], [-3.086, 1.824, 10.592], [-7.786, 4.531, 10.644], [-1.576, 2.711, 12.676], [-6.26, 3.631, 12.694], [-1.238, 0.093, 12.989], [-5.889, 0.813, 12.969], [-3.816, 3.52, 13.866], [-8.548, 2.8, 13.766], [-8.223, 0.007, 13.996], [-3.51, 0.878, 14.158], [-1.395, 4.247, 15.233], [-6.082, 2.115, 15.203], [-0.965, 1.564, 15.315], [-5.689, 4.809, 15.311], [-3.531, 2.801, 16.482], [-8.308, 3.507, 16.366], [-8.021, 0.72, 16.485], [-3.304, 0.151, 16.656], [-1.122, 2.844, 17.713], [-5.853, 3.493, 17.614], [-0.86, 0.042, 17.738], [-5.614, 0.865, 17.738], [-3.409, 4.304, 19.002], [-8.228, 1.962, 18.868], [-7.805, 4.738, 18.914], [-3.1, 1.596, 19.169], [-5.559, 2.777, 20.092], [-1.068, 3.415, 20.283], [-0.819, 0.572, 20.283], [-5.408, 0.14, 20.231], [-3.263, 2.87, 21.734], [-7.974, 3.387, 21.127], [-3.07, 0.05, 21.779], [-7.797, 0.69, 21.464]]}, "structure_relaxed_in_r2scan": {"lattice_angstrom": [[0.0, 5.448, 0.0], [-9.436, 0.0, 0.0], [0.005, -2.7, 37.317]], "species": ["Rh", "Rh", "Rh", "Rh", "Rh", "Sn", "Sn", "Rh", "Rh", "Sn", "Sn", "N", "N", "N", "N", "N", "N", "Ga", "Ga", "Ga", "Ga", "Ga", "Ga", "N", "N", "N", "N", "N", "N", "Al", "Al", "Al", "Al", "Al", "Al", "N", "N", "N", "N", "N", "N", "Ga", "Ga", "Ga", "Ga", "Ga", "Ga", "N", "N", "N", "N", "N", "N", "Al", "Al", "Al", "Al", "Al", "Al", "N", "N", "N", "N", "N", "N", "Ga", "Ga", "Ga", "Ga", "Ga", "Ga", "N", "N", "N", "N", "N", "N", "Al", "Al", "Al", "Al", "Al", "Al", "N", "N", "N", "N", "N", "N", "Ga", "Ga", "Ga", "Ga", "Ga", "Ga", "N", "N", "N", "N", "N", "N", "Al", "Al", "Al", "Al", "Al", "Al", "N", "N", "N", "N", "N", "N", "Ga", "Ga", "Ga", "Ga", "Ga", "Ga", "Rh", "Rh", "Sn", "Sn", "Sn", "Sn", "Rh", "Rh", "Rh", "Rh", "Rh", "Rh", "Rh", "Rh", "Sn", "Sn", "Sn", "Sn", "Rh", "Rh", "Rh", "Rh", "Rh", "Rh", "Rh", "Rh", "Sn", "Sn", "Sn", "Sn", "Rh", "Rh"], "cartesian_positions_angstrom": [[-5.679, 1.52, -14.796], [-0.895, 4.479, -14.684], [-5.309, 4.231, -14.667], [-0.311, 1.816, -14.383], [-7.679, 5.246, -13.765], [-2.211, 2.764, -12.798], [-7.639, 2.692, -12.976], [-3.008, 5.296, -12.748], [-4.814, 2.832, -12.576], [-0.394, 0.116, -12.429], [-5.54, 0.236, -12.397], [-7.87, 2.717, -10.619], [-3.14, 5.428, -10.525], [-1.606, 2.717, -10.576], [-4.728, 2.711, -10.442], [-0.027, 0.005, -10.399], [-6.23, 0.02, -10.404], [-3.156, 1.782, -9.876], [-7.833, 4.522, -9.928], [-0.011, 1.878, -9.885], [-1.628, 4.498, -9.829], [-6.314, 1.86, -9.83], [-4.664, 4.504, -9.792], [-7.861, 4.535, -7.933], [-3.144, 1.803, -7.885], [-9.44, 1.831, -7.913], [-1.582, 4.526, -7.875], [-6.307, 1.825, -7.868], [-4.708, 4.534, -7.844], [0.004, 5.448, -7.353], [-6.297, 5.446, -7.328], [-1.58, 2.714, -7.311], [-4.717, 2.713, -7.306], [-7.872, 2.734, -7.316], [-3.142, -0.001, -7.293], [-6.296, 5.446, -5.427], [-7.87, 2.728, -5.422], [-3.143, 5.447, -5.405], [-4.719, 2.718, -5.413], [0.002, 0.002, -5.445], [-1.573, 2.72, -5.418], [-7.867, 4.543, -4.763], [-9.437, 1.812, -4.763], [-4.722, 4.538, -4.762], [-6.296, 1.814, -4.763], [-1.566, 4.539, -4.763], [-3.146, 1.815, -4.754], [-7.864, 4.54, -2.798], [-9.436, 1.816, -2.798], [-4.718, 4.54, -2.798], [-6.291, 1.816, -2.798], [-1.573, 4.54, -2.798], [-3.145, 1.816, -2.798], [-6.291, 5.448, -2.226], [-7.864, 2.724, -2.226], [-3.145, 5.448, -2.226], [-4.718, 2.724, -2.226], [0.0, 0.0, -2.226], [-1.573, 2.724, -2.226], [-6.291, 5.448, -0.334], [-7.864, 2.724, -0.334], [-3.145, 5.448, -0.334], [-4.718, 2.724, -0.334], [0.0, 0.0, -0.334], [-1.573, 2.724, -0.334], [-7.864, 4.54, 0.334], [-9.436, 1.816, 0.334], [-4.718, 4.54, 0.334], [-6.291, 1.816, 0.334], [-1.573, 4.54, 0.334], [-3.145, 1.816, 0.334], [-7.864, 4.54, 2.3], [-9.436, 1.816, 2.3], [-4.718, 4.54, 2.3], [-6.291, 1.816, 2.3], [-1.573, 4.54, 2.3], [-3.145, 1.816, 2.3], [-6.291, 5.448, 2.872], [-7.864, 2.724, 2.872], [-3.145, 5.448, 2.872], [-4.718, 2.724, 2.872], [0.0, 0.0, 2.872], [-1.573, 2.724, 2.872], [-6.287, 5.451, 4.772], [-7.858, 2.727, 4.762], [-3.143, 5.442, 4.758], [-4.716, 2.727, 4.763], [0.004, -0.005, 4.758], [-1.568, 2.727, 4.774], [-7.862, 4.54, 5.434], [-9.423, 1.806, 5.418], [-4.711, 4.541, 5.435], [-6.287, 1.824, 5.433], [-1.569, 4.553, 5.435], [-3.149, 1.806, 5.416], [-7.86, 4.541, 7.396], [-6.282, 1.836, 7.396], [-4.706, 4.543, 7.398], [-3.147, 1.796, 7.365], [0.021, 1.796, 7.37], [-1.565, 4.558, 7.402], [-7.872, 2.728, 7.972], [-1.565, 2.711, 7.867], [-4.688, 2.725, 7.967], [-6.285, 0.013, 7.951], [-9.416, 5.445, 8.014], [-3.148, 0.001, 8.016], [-6.287, 0.058, 9.823], [-4.64, 2.718, 9.863], [-7.908, 2.726, 9.875], [-9.396, 5.425, 9.95], [-3.164, 5.431, 9.954], [-1.561, 2.692, 9.703], [-1.571, 4.429, 10.504], [-6.275, 1.905, 10.491], [-9.504, 1.834, 10.569], [-4.792, 4.516, 10.598], [-3.048, 1.833, 10.612], [-7.767, 4.526, 10.648], [-1.595, 2.632, 12.74], [-6.272, 3.705, 12.738], [-1.35, 0.037, 12.98], [-6.013, 0.855, 12.968], [-3.846, 3.503, 13.878], [-8.563, 2.826, 13.794], [-8.354, 0.035, 14.007], [-3.63, 0.853, 14.159], [-1.479, 4.237, 15.25], [-6.138, 2.126, 15.22], [-1.01, 1.544, 15.345], [-5.752, 4.827, 15.356], [-3.613, 2.772, 16.49], [-8.368, 3.528, 16.385], [-8.055, 0.738, 16.508], [-3.353, 0.126, 16.66], [-1.18, 2.829, 17.699], [-5.912, 3.504, 17.633], [-0.902, 0.029, 17.776], [-5.644, 0.888, 17.791], [-3.433, 4.26, 18.986], [-8.265, 2.002, 18.877], [-7.81, 4.77, 18.94], [-3.095, 1.571, 19.153], [-5.554, 2.766, 20.104], [-1.039, 3.443, 20.256], [-0.738, 0.604, 20.305], [-5.373, 0.122, 20.266], [-3.218, 2.834, 21.709], [-7.969, 3.401, 21.166], [-2.996, 0.012, 21.633], [-7.71, 0.698, 21.465]]}}, {"contact_face": "(001)", "contact_strains_percent": [-0.8, -1.8], "area_angstrom2": 68.5, "formula": "Al32Ga40N72Rh40Sn24", "electron_barrier_eV": 1.41, "hole_barrier_eV": 2.77, "interface_energy_J_per_m2": 1.87, "rough_electron_barrier_at_the_opposite_face_eV": 3.07, "k_mesh": [6, 2, 1], "largest_force_eV_per_angstrom": 0.073, "relaxation_settled": true, "thickest_mixed_layer_angstrom": 0.0, "contact_atoms": 64, "contact_atoms_over_3.6_angstrom_from_the_semiconductors": 49, "structure_from_the_learned_potential": {"lattice_angstrom": [[0.0, 5.448, 0.0], [-12.582, 0.0, 0.0], [4.387, 2.313, 38.914]], "species": ["Rh", "Rh", "Rh", "Rh", "Rh", "Rh", "Sn", "Sn", "Sn", "Rh", "Rh", "Rh", "Rh", "Rh", "Sn", "Sn", "Sn", "N", "N", "N", "N", "N", "N", "N", "N", "Ga", "Ga", "Ga", "Ga", "Ga", "Ga", "Ga", "Ga", "N", "N", "N", "N", "N", "N", "N", "N", "Al", "Al", "Al", "Al", "Al", "Al", "Al", "Al", "N", "N", "N", "N", "N", "N", "N", "N", "Ga", "Ga", "Ga", "Ga", "Ga", "Ga", "Ga", "Ga", "N", "N", "N", "N", "N", "N", "N", "N", "Al", "Al", "Al", "Al", "Al", "Al", "Al", "Al", "N", "N", "N", "N", "N", "N", "N", "N", "Ga", "Ga", "Ga", "Ga", "Ga", "Ga", "Ga", "Ga", "N", "N", "N", "N", "N", "N", "N", "N", "Al", "Al", "Al", "Al", "Al", "Al", "Al", "Al", "N", "N", "N", "N", "N", "N", "N", "N", "Ga", "Ga", "Ga", "Ga", "Ga", "Ga", "Ga", "Ga", "N", "N", "N", "N", "N", "N", "N", "N", "Al", "Al", "Al", "Al", "Al", "Al", "Al", "Al", "N", "N", "N", "N", "N", "N", "N", "N", "Ga", "Ga", "Ga", "Ga", "Ga", "Ga", "Ga", "Ga", "Sn", "Sn", "Rh", "Rh", "Sn", "Rh", "Rh", "Rh", "Sn", "Sn", "Sn", "Rh", "Rh", "Rh", "Rh", "Rh", "Rh", "Sn", "Sn", "Sn", "Rh", "Rh", "Rh", "Rh", "Rh", "Rh", "Sn", "Sn", "Sn", "Rh", "Rh", "Rh", "Rh", "Rh", "Rh", "Sn", "Sn", "Sn", "Rh", "Rh", "Rh", "Rh", "Rh", "Rh", "Sn", "Sn", "Sn"], "cartesian_positions_angstrom": [[-3.414, 0.941, -15.301], [-11.772, 0.95, -15.354], [-7.585, 0.929, -15.275], [-11.771, 3.701, -15.058], [-3.414, 3.686, -14.981], [-7.595, 3.678, -14.949], [-1.308, 4.968, -13.989], [-5.615, 5.002, -13.793], [-9.634, 5.002, -13.858], [-5.422, 2.205, -13.834], [-9.738, 2.184, -13.948], [-1.293, 2.181, -13.768], [-11.877, 0.11, -12.574], [-3.388, 0.1, -12.6], [-7.628, 2.324, -12.553], [-11.709, 2.84, -12.426], [-3.356, 2.847, -12.234], [-12.556, 0.003, -10.542], [-3.153, 0.014, -10.5], [-7.834, 2.691, -10.515], [-9.456, 5.432, -10.55], [-6.276, 5.438, -10.545], [-11.08, 2.737, -10.417], [-4.611, 2.725, -10.452], [-1.67, 2.718, -10.515], [-1.563, 4.535, -9.927], [-7.858, 4.588, -9.962], [-9.463, 1.765, -9.912], [-6.212, 1.763, -9.892], [-10.979, 4.581, -9.832], [-4.75, 4.558, -9.869], [-3.124, 1.756, -9.679], [-0.094, 1.788, -9.831], [-1.57, 4.54, -7.911], [-9.439, 1.823, -7.926], [-6.277, 1.823, -7.912], [-7.865, 4.537, -7.932], [-11.017, 4.546, -7.87], [-4.709, 4.538, -7.877], [-0.021, 1.812, -7.88], [-3.141, 1.8, -7.782], [-9.425, 5.449, -7.348], [-6.297, 5.445, -7.351], [-7.863, 2.733, -7.364], [-1.566, 2.739, -7.29], [-11.008, 2.724, -7.339], [-4.731, 2.732, -7.3], [-0.006, 5.443, -7.313], [-3.142, 5.418, -7.287], [-9.433, 0.002, -5.439], [-11.008, 2.722, -5.435], [-6.295, 5.449, -5.439], [-7.865, 2.724, -5.45], [-3.144, 5.438, -5.399], [-4.726, 2.724, -5.409], [-0.003, 0.0, -5.417], [-1.569, 2.731, -5.404], [-11.003, 4.54, -4.772], [-12.576, 1.817, -4.76], [-7.864, 4.538, -4.774], [-9.433, 1.816, -4.773], [-4.729, 4.541, -4.759], [-6.302, 1.814, -4.768], [-1.569, 4.542, -4.747], [-3.148, 1.816, -4.761], [-11.009, 4.54, -2.798], [-12.582, 1.816, -2.798], [-7.864, 4.54, -2.798], [-9.436, 1.816, -2.798], [-4.718, 4.54, -2.798], [-6.291, 1.816, -2.798], [-1.573, 4.54, -2.798], [-3.145, 1.816, -2.798], [-9.436, 0.0, -2.226], [-11.009, 2.724, -2.226], [-6.291, 5.448, -2.226], [-7.864, 2.724, -2.226], [-3.145, 5.448, -2.226], [-4.718, 2.724, -2.226], [0.0, 0.0, -2.226], [-1.573, 2.724, -2.226], [-9.436, 0.0, -0.334], [-11.009, 2.724, -0.334], [-6.291, 5.448, -0.334], [-7.864, 2.724, -0.334], [-3.145, 5.448, -0.334], [-4.718, 2.724, -0.334], [0.0, 0.0, -0.334], [-1.573, 2.724, -0.334], [-11.009, 4.54, 0.334], [-12.582, 1.816, 0.334], [-7.864, 4.54, 0.334], [-9.436, 1.816, 0.334], [-4.718, 4.54, 0.334], [-6.291, 1.816, 0.334], [-1.573, 4.54, 0.334], [-3.145, 1.816, 0.334], [-11.009, 4.54, 2.3], [-12.582, 1.816, 2.3], [-7.864, 4.54, 2.3], [-9.436, 1.816, 2.3], [-4.718, 4.54, 2.3], [-6.291, 1.816, 2.3], [-1.573, 4.54, 2.3], [-3.145, 1.816, 2.3], [-9.436, 0.0, 2.872], [-11.009, 2.724, 2.872], [-6.291, 5.448, 2.872], [-7.864, 2.724, 2.872], [-3.145, 5.448, 2.872], [-4.718, 2.724, 2.872], [0.0, 0.0, 2.872], [-1.573, 2.724, 2.872], [-9.442, -0.002, 4.784], [-11.01, 2.731, 4.791], [-6.303, 5.454, 4.771], [-7.864, 2.726, 4.777], [-3.143, 5.45, 4.77], [-4.726, 2.718, 4.764], [0.013, 0.003, 4.782], [-1.565, 2.718, 4.765], [-11.005, 4.544, 5.45], [-12.582, 1.817, 5.434], [-7.866, 4.54, 5.433], [-9.432, 1.816, 5.424], [-4.729, 4.537, 5.39], [-6.296, 1.818, 5.436], [-1.564, 4.534, 5.398], [-3.146, 1.828, 5.407], [-7.865, 4.542, 7.413], [-4.727, 4.53, 7.34], [-0.001, 1.812, 7.428], [-3.141, 1.835, 7.376], [-9.429, 1.812, 7.396], [-1.562, 4.529, 7.356], [-11.004, 4.543, 7.492], [-6.299, 1.818, 7.43], [-0.044, -0.003, 7.961], [-9.399, 0.028, 7.99], [-10.988, 2.688, 7.963], [-3.151, -0.008, 7.836], [-1.577, 2.74, 7.967], [-7.885, 2.734, 7.986], [-4.714, 2.742, 7.944], [-6.272, 5.428, 7.945], [-9.418, 0.038, 9.939], [-3.143, -0.024, 9.675], [-7.914, 2.738, 9.893], [-4.708, 2.745, 9.874], [-0.065, -0.024, 9.92], [-10.97, 2.693, 9.889], [-1.579, 2.743, 9.898], [-6.234, 5.413, 9.85], [-11.01, 4.539, 10.187], [-1.71, 4.565, 10.65], [-6.295, 1.795, 10.364], [-9.418, 1.816, 10.808], [-3.149, 1.713, 10.412], [-0.014, 1.825, 10.513], [-7.813, 4.575, 10.642], [-4.626, 4.578, 10.61], [-3.292, 2.647, 12.936], [-7.132, 2.654, 12.84], [-7.329, 5.298, 12.997], [-3.157, 5.329, 12.714], [-11.747, 1.768, 13.02], [-5.257, 1.753, 14.342], [-1.322, 1.728, 14.316], [-9.351, 1.76, 13.731], [-1.141, 4.537, 14.315], [-9.546, 4.534, 14.192], [-5.21, 4.626, 14.422], [-11.614, 3.201, 15.274], [-3.227, 3.293, 15.57], [-7.389, 3.341, 15.413], [-11.591, 0.442, 15.472], [-3.21, 0.532, 15.875], [-7.429, 0.583, 15.759], [-5.344, 1.857, 16.946], [-9.574, 1.806, 16.582], [-1.019, 1.779, 16.884], [-5.345, 4.494, 17.103], [-9.549, 4.441, 16.917], [-1.035, 4.432, 17.024], [-7.547, 2.562, 18.158], [-11.516, 2.59, 18.206], [-3.161, 2.535, 18.246], [-7.486, 5.193, 18.419], [-11.555, 5.212, 18.435], [-3.17, 5.165, 18.45], [-5.332, 0.983, 19.489], [-9.521, 1.054, 19.482], [-1.061, 1.026, 19.502], [-5.3, 3.707, 19.812], [-9.505, 3.774, 19.839], [-1.095, 3.75, 19.83], [-7.392, 2.458, 20.858], [-11.612, 2.473, 20.899], [-3.184, 2.476, 20.911], [-7.427, 5.28, 21.11], [-11.591, 5.289, 21.147], [-3.18, 5.314, 21.097], [-5.283, 1.729, 22.308], [-9.497, 1.731, 22.249], [-1.112, 1.713, 22.36], [-5.288, 4.526, 22.382], [-9.507, 4.535, 22.524], [-1.118, 4.517, 22.474]]}, "structure_relaxed_in_r2scan": {"lattice_angstrom": [[0.0, 5.448, 0.0], [-12.582, 0.0, 0.0], [4.308, 2.361, 38.939]], "species": ["Rh", "Rh", "Rh", "Rh", "Rh", "Rh", "Sn", "Sn", "Sn", "Rh", "Rh", "Rh", "Rh", "Rh", "Sn", "Sn", "Sn", "N", "N", "N", "N", "N", "N", "N", "N", "Ga", "Ga", "Ga", "Ga", "Ga", "Ga", "Ga", "Ga", "N", "N", "N", "N", "N", "N", "N", "N", "Al", "Al", "Al", "Al", "Al", "Al", "Al", "Al", "N", "N", "N", "N", "N", "N", "N", "N", "Ga", "Ga", "Ga", "Ga", "Ga", "Ga", "Ga", "Ga", "N", "N", "N", "N", "N", "N", "N", "N", "Al", "Al", "Al", "Al", "Al", "Al", "Al", "Al", "N", "N", "N", "N", "N", "N", "N", "N", "Ga", "Ga", "Ga", "Ga", "Ga", "Ga", "Ga", "Ga", "N", "N", "N", "N", "N", "N", "N", "N", "Al", "Al", "Al", "Al", "Al", "Al", "Al", "Al", "N", "N", "N", "N", "N", "N", "N", "N", "Ga", "Ga", "Ga", "Ga", "Ga", "Ga", "Ga", "Ga", "N", "N", "N", "N", "N", "N", "N", "N", "Al", "Al", "Al", "Al", "Al", "Al", "Al", "Al", "N", "N", "N", "N", "N", "N", "N", "N", "Ga", "Ga", "Ga", "Ga", "Ga", "Ga", "Ga", "Ga", "Sn", "Sn", "Rh", "Rh", "Sn", "Rh", "Rh", "Rh", "Sn", "Sn", "Sn", "Rh", "Rh", "Rh", "Rh", "Rh", "Rh", "Sn", "Sn", "Sn", "Rh", "Rh", "Rh", "Rh", "Rh", "Rh", "Sn", "Sn", "Sn", "Rh", "Rh", "Rh", "Rh", "Rh", "Rh", "Sn", "Sn", "Sn", "Rh", "Rh", "Rh", "Rh", "Rh", "Rh", "Sn", "Sn", "Sn"], "cartesian_positions_angstrom": [[-3.36, 0.894, -15.335], [-11.714, 0.88, -15.384], [-7.536, 0.844, -15.263], [-11.732, 3.636, -15.044], [-3.345, 3.643, -14.984], [-7.546, 3.603, -14.925], [-1.234, 4.942, -13.998], [-5.525, 4.922, -13.822], [-9.598, 4.912, -13.885], [-5.359, 2.128, -13.808], [-9.713, 2.09, -13.915], [-1.241, 2.139, -13.766], [-11.795, 0.122, -12.547], [-3.324, 0.095, -12.613], [-7.58, 2.25, -12.555], [-11.678, 2.836, -12.414], [-3.282, 2.838, -12.202], [-12.566, 0.017, -10.524], [-3.155, 0.029, -10.479], [-7.836, 2.704, -10.534], [-9.474, 5.452, -10.538], [-6.291, 5.462, -10.532], [-11.09, 2.75, -10.402], [-4.609, 2.74, -10.455], [-1.685, 2.735, -10.484], [-1.573, 4.555, -9.908], [-7.87, 4.596, -9.975], [-9.464, 1.787, -9.916], [-6.216, 1.786, -9.888], [-10.997, 4.594, -9.825], [-4.753, 4.573, -9.885], [-3.141, 1.756, -9.664], [-0.104, 1.795, -9.829], [-1.576, 4.549, -7.892], [-9.445, 1.83, -7.924], [-6.283, 1.832, -7.906], [-7.874, 4.543, -7.932], [-11.023, 4.552, -7.858], [-4.718, 4.545, -7.876], [-0.03, 1.819, -7.87], [-3.15, 1.807, -7.766], [-9.432, 5.455, -7.349], [-6.304, 5.45, -7.357], [-7.87, 2.74, -7.361], [-1.573, 2.745, -7.286], [-11.014, 2.73, -7.336], [-4.739, 2.742, -7.296], [-0.012, 5.45, -7.306], [-3.152, 5.424, -7.282], [-9.436, 0.007, -5.434], [-11.011, 2.724, -5.428], [-6.299, 5.453, -5.438], [-7.869, 2.728, -5.442], [-3.148, 5.441, -5.392], [-4.73, 2.729, -5.401], [-0.005, 0.004, -5.408], [-1.572, 2.733, -5.396], [-11.005, 4.543, -4.776], [-12.578, 1.82, -4.762], [-7.867, 4.542, -4.779], [-9.436, 1.819, -4.776], [-4.734, 4.545, -4.763], [-6.305, 1.816, -4.772], [-1.572, 4.545, -4.75], [-3.152, 1.819, -4.765], [-11.009, 4.54, -2.798], [-12.582, 1.816, -2.798], [-7.864, 4.54, -2.798], [-9.436, 1.816, -2.798], [-4.718, 4.54, -2.798], [-6.291, 1.816, -2.798], [-1.573, 4.54, -2.798], [-3.145, 1.816, -2.798], [-9.436, 0.0, -2.226], [-11.009, 2.724, -2.226], [-6.291, 5.448, -2.226], [-7.864, 2.724, -2.226], [-3.145, 5.448, -2.226], [-4.718, 2.724, -2.226], [0.0, 0.0, -2.226], [-1.573, 2.724, -2.226], [-9.436, 0.0, -0.334], [-11.009, 2.724, -0.334], [-6.291, 5.448, -0.334], [-7.864, 2.724, -0.334], [-3.145, 5.448, -0.334], [-4.718, 2.724, -0.334], [0.0, 0.0, -0.334], [-1.573, 2.724, -0.334], [-11.009, 4.54, 0.334], [-12.582, 1.816, 0.334], [-7.864, 4.54, 0.334], [-9.436, 1.816, 0.334], [-4.718, 4.54, 0.334], [-6.291, 1.816, 0.334], [-1.573, 4.54, 0.334], [-3.145, 1.816, 0.334], [-11.009, 4.54, 2.3], [-12.582, 1.816, 2.3], [-7.864, 4.54, 2.3], [-9.436, 1.816, 2.3], [-4.718, 4.54, 2.3], [-6.291, 1.816, 2.3], [-1.573, 4.54, 2.3], [-3.145, 1.816, 2.3], [-9.436, 0.0, 2.872], [-11.009, 2.724, 2.872], [-6.291, 5.448, 2.872], [-7.864, 2.724, 2.872], [-3.145, 5.448, 2.872], [-4.718, 2.724, 2.872], [0.0, 0.0, 2.872], [-1.573, 2.724, 2.872], [-9.434, -0.001, 4.78], [-11.004, 2.733, 4.787], [-6.296, 5.456, 4.765], [-7.858, 2.729, 4.773], [-3.137, 5.452, 4.766], [-4.721, 2.72, 4.759], [0.02, 0.004, 4.775], [-1.558, 2.721, 4.76], [-10.999, 4.546, 5.453], [-12.576, 1.817, 5.434], [-7.856, 4.542, 5.435], [-9.425, 1.817, 5.423], [-4.723, 4.539, 5.394], [-6.289, 1.818, 5.438], [-1.557, 4.536, 5.398], [-3.14, 1.831, 5.408], [-7.845, 4.548, 7.404], [-4.716, 4.538, 7.334], [0.01, 1.816, 7.414], [-3.13, 1.845, 7.362], [-9.417, 1.817, 7.385], [-1.551, 4.536, 7.345], [-10.993, 4.55, 7.471], [-6.285, 1.822, 7.412], [-0.038, 0.005, 7.976], [-9.38, 0.029, 7.991], [-10.979, 2.692, 7.962], [-3.139, 0.002, 7.843], [-1.564, 2.747, 7.974], [-7.865, 2.738, 7.988], [-4.704, 2.748, 7.953], [-6.254, 5.438, 7.971], [-9.39, 0.034, 9.926], [-3.122, -0.005, 9.665], [-7.893, 2.743, 9.878], [-4.694, 2.757, 9.858], [-0.048, -0.015, 9.921], [-10.951, 2.698, 9.876], [-1.554, 2.752, 9.883], [-6.208, 5.429, 9.863], [-10.992, 4.548, 10.172], [-1.709, 4.567, 10.672], [-6.266, 1.812, 10.412], [-9.397, 1.815, 10.762], [-3.13, 1.734, 10.42], [0.002, 1.839, 10.544], [-7.776, 4.57, 10.684], [-4.59, 4.584, 10.631], [-3.275, 2.561, 12.94], [-7.21, 2.576, 12.854], [-7.404, 5.234, 13.066], [-3.148, 5.252, 12.731], [-11.771, 1.793, 13.047], [-5.286, 1.667, 14.32], [-1.31, 1.664, 14.373], [-9.409, 1.697, 13.839], [-1.155, 4.498, 14.385], [-9.573, 4.507, 14.311], [-5.239, 4.547, 14.398], [-11.629, 3.188, 15.334], [-3.261, 3.231, 15.537], [-7.406, 3.29, 15.415], [-11.61, 0.423, 15.582], [-3.241, 0.474, 15.897], [-7.453, 0.53, 15.804], [-5.367, 1.817, 16.912], [-9.579, 1.795, 16.657], [-1.066, 1.758, 16.918], [-5.37, 4.447, 17.11], [-9.571, 4.415, 17.035], [-1.09, 4.397, 17.097], [-7.526, 2.588, 18.199], [-11.571, 2.625, 18.248], [-3.21, 2.567, 18.246], [-7.48, 5.213, 18.464], [-11.598, 5.242, 18.463], [-3.224, 5.196, 18.492], [-5.356, 1.045, 19.498], [-9.542, 1.072, 19.488], [-1.103, 1.055, 19.526], [-5.319, 3.759, 19.85], [-9.525, 3.786, 19.889], [-1.141, 3.781, 19.878], [-7.412, 2.484, 20.885], [-11.645, 2.486, 20.918], [-3.221, 2.501, 20.919], [-7.425, 5.311, 21.146], [-11.638, 5.303, 21.173], [-3.207, 5.34, 21.155], [-5.301, 1.704, 22.327], [-9.527, 1.727, 22.253], [-1.159, 1.699, 22.373], [-5.304, 4.509, 22.444], [-9.528, 4.539, 22.55], [-1.151, 4.508, 22.536]]}}], "notes_on_the_results": {"notes": ["the search could add or remove atoms at the chemical potentials given, as if from a reservoir, and the interface energy includes what that gained; had the two crystals been their only source, with pure elements left over or the alloy's proportions shifted, the same cells would give 2.05 J/m², or less if those elements reacted in turn"]}, "run_times": ["structure search with the learned potential PET-MAD, 2 runs (151 to 208 atoms): 725 to 1,521 s each on 16 vCPUs (AMD EPYC).", "r²SCAN relaxation in our DFT code, 2 runs (151 to 208 atoms): 303 to 933 s each on 16 vCPUs (AMD EPYC).", "r²SCAN single point in our DFT code (151 atoms): 1,884 s on 16 vCPUs (AMD EPYC).", "r²SCAN single point in our DFT code (208 atoms): 382 s on 16 vCPUs (AMD EPYC)."]}